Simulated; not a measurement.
{"formula": "MgZrHg2", "space_group": "P4/mmm", "property": "optical response and colour of a metal", "method": {"name": "r²SCAN", "program": "dft", "known_error": "In our tests on 21 metals, its reflectance near 633 nm missed the measured one by 4 percentage points in the median, but by 19 to 28 in copper, TiN and AuAl₂, and in an earlier test by 38 in VN."}, "notes": ["The spectrum is that of independent particles, without local fields or spin–orbit coupling. The free electrons' damping isn't calculated, but taken as 0.1 eV. The transitions between bands are smeared by 0.1 eV, and their lifetimes, which would smooth peaks and dips, are left out.", "A reflectance is a flat surface's at normal incidence, and the colour is that of its mirror reflection in daylight. They and ε are means over polarisations. The film is free-standing and has that mean ε, and the sunlight is AM1.5G. The sphere is far smaller than the wavelength, and a value for a range is a mean over photon energy.", "The lowest plasmon is taken as the first energy at which ε₁ rises through zero with an ε₂ under 2, or under 5 if that zero is sharp. The strongest peak of energy loss can lie far higher. Over 8 eV ε₁ often grazes zero, so the plasmon can be many eV wide, and another zero could have counted. Its energy hasn't been tested against measurement."], "values": {"unscreened_plasma_energy_of_free_electrons_eV": 5.5, "least_unscreened_plasma_energy_over_polarisations_eV": 4.98, "polarisation_of_plasmon_and_onset": "across c", "lowest_plasmon_eV": 12.84, "interband_onset_eV": null, "reflectance_percent": {"450 nm": 57, "550 nm": 54, "633 nm": 52, "650 nm": 51}, "permittivity_at_633_nm": {"ε1": 4.4, "ε2": 20}, "interband_ε2": {"0.5 eV": 41, "0.75 eV": 42, "1 eV": 40, "1.25 eV": 16, "1.5 eV": 16, "2 eV": 20, "3 eV": 21, "5 eV": 3.9}, "colour_CIELAB": {"L*": 78, "a*": -2, "b*": -3, "C*": 3}, "sunlight_absorbed_by_an_opaque_piece_percent": 39, "daylight_through_a_10_nm_film_percent": 19, "width_of_hyperbolic_range_eV": 0.0, "absorption_of_a_small_sphere_in_water_um2_per_um3": {"400 to 700 nm": 11, "700 to 1350 nm": 6.5}, "mean_interband_ε2_from_800_to_2500_nm": 30}, "structure": {"cell": {"a": 3.278, "c": 7.68}, "sites": [["Mg", "1a", 0, 0, 0], ["Zr", "1b", 0, 0, 0.5], ["Hg", "2h", 0.5, 0.5, 0.2401]], "relaxed_in": "r²SCAN", "starting_structure": "a calculated one from the Alexandria database"}, "ground_state": {"method": "r²SCAN", "program": "dft", "energy_above_hull_meV_per_atom": 0, "magnetic_order": "none"}, "notes_on_the_results": {"notes": ["The free electrons' plasma energy is 5.50 eV (5.7 across c and 5.0 along c). The plasmon is given for light polarised across c, where the crystal conducts best. That polarisation's ε₁ first rises through zero at 1.87 eV, but with an ε₂ of 20 that is too damped to count as a plasmon. The lowest zero that is sharp, or has little loss, is the plasmon at 12.84 eV. By axis, the lowest plasmons are: none under 8 eV (a zero at 1.87 eV is too damped) across c and 7.98 eV (a zero at 1.48 eV is too damped) along c.", "Up to 8 eV, the mean ε₂ of the transitions between bands has a local peak of 25 at 2.4 eV. For light polarised across c, the ε₂ of the transitions between bands is already over 1 at 0.3 eV, the lowest energy that is looked at, so no onset is given. A clear window, in which it stays under 1 just above the plasmon, is looked for only where the plasmon lies under 5 eV.", "Between 0.5 and 5 eV, a small sphere of it in water absorbs with its most prominent peak at 1.43 eV, where its cross-section for each volume is 11 μm² per μm³ and ε is −2.4 + 8.2i for the polarisation that absorbs most. By 5 eV that cross-section has risen further, to 83. The sphere's plasmon needs ε₁ near −3.5 and a small ε₂.", "From 2.35 eV to 2.95 eV, ε₁ is negative for one polarisation and positive for another, and that is the widest of several such stretches. But to count as hyperbolic it has to be larger in size than ε₂ in both, and no such range is 0.05 eV wide. Within that stretch it comes nearest at 2.78 eV, where ε is −5.4 + 21i across c and 5.7 + 22i along c."]}, "run_times": {"this_property": ["r²SCAN single point with independent-particle optics (4 atoms, 726 k-points, 363-point k-mesh for the optics, 62 bands, k·p interpolation between the k-points): 18 s on 4 vCPUs (AMD EPYC)."]}}